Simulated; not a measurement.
{"material": "amorphous W₆₄Y₃₆", "nominal_atomic_percent": {"W": 64.0, "Y": 36.0}, "how_its_cells_were_made": "The learned potential PET-MAD-S 1.6 cooled 6 melts of about 100 atoms (starting temperature 2500 to 2900 K) at 20 to 22 K/ps, with its pressure corrected to DFT's, to 45% of their starting temperature, and then to 300 K in a few ps. VASP, in r²SCAN at one k-point, without spin, then relaxed each glass's atoms and volume at 0 K. So fast a quench leaves more disorder than a real glass has, and the composition may really crystallise or unmix.", "caution": "Some of these results are doubtful; see the notes after them.", "cells": 6, "density": {"method": "The volume that VASP's r²SCAN gave after the learned potential's quench.", "known_error": "Against 31 measured amorphous metals it was 3% high on average, and its root-mean-square error in a change was 9%.", "g_per_cm3": 11.4}, "resistivity": {"method": "Calculated by the Kubo–Greenwood formula, in r²SCAN without spin, by our plane-wave PAW DFT code, at 500 eV on a shifted 3×3×3 mesh. The formula's delta function is broadened to a half-width of 0.1 eV at 1/e of its height. The cells' conductivities are averaged over the axes and then over the cells. The structure is VASP's relaxed one, with no thermal motion, so the temperature enters only by the Fermi function. Spin–orbit coupling, localisation beyond the cell, and a real sample's impurities, voids and surfaces are left out.", "known_error": "It narrowly missed our bar on 93 measured amorphous metals with under 40% of Mn, Fe and Co. It was about 10% low on average, and the root-mean-square error of the logarithm was 26% (32% among films), against 53% for one constant. By a split made afterwards, the 71 that are based on transition metals give 21% against 28%, with 83% of clearly different pairs in the right order, where our bar is 85%. All ten that measure over 300 µΩ cm came out at 0.4 to 0.7 of that. Only one of the 93 held nitrogen, and none was a boride or phosphide of an early transition metal.", "numerical_tests": "In tests on other cells, a 4×4×4 mesh moved seven resistivities by −2 to +7%. In PBEsol, 200 atoms moved three glasses' by about 1%, and raised a better conductor's by 19%. Our own sum on VASP's matrix elements agreed within 3% in three cells, in r²SCAN and PBEsol.", "cautions": ["Some of these results are doubtful; see the notes after them."], "at_300_k_microohm_cm": 185.0, "its_standard_error_over_the_cells": 3.0, "by_cell_microohm_cm": {"1": 172.0, "2": 196.0, "3": 186.0, "4": 185.0, "5": 185.0, "6": 186.0}, "at_other_broadenings_microohm_cm": {"0.05 eV": 189.0, "0.2 eV": 179.0, "0.4 eV": 172.0}, "notes_on_the_results": {"cautions": ["In cells 2, 3, 4 and 5, the program found no broadening at which the conductivity is level at 300 K.", "Among the checked alloys that were calculated at 100 to 200 µΩ cm, one constant did as well as this method (22%), so a small difference from another such alloy may not be real."]}}, "thermal_conductivity": {"method": "The electrons' part is from the same Kubo–Greenwood sums, in r²SCAN without spin, by our plane-wave PAW DFT code. The vibrations' part is by the harmonic theory of Allen and Feldman, in r²SCAN without spin, by our plane-wave PAW DFT code. That relaxed the atoms of cells 1 and 2 again, and found the force constants by perturbation theory, at 500 eV and Γ with the levels smeared by 0.2 eV. They were interpolated to 4×4×4 wavevectors, and the theory's delta function was given a standard deviation of 0.41 meV. The structure is frozen at every temperature. Anharmonicity and the long free paths of sound waves are left out.", "known_error": "It failed our check on 17 totals from laboratories, with a root-mean-square error of the logarithm of 44%, against 42% for a guess from one resistivity for all. Without one paper's three Fe–Sn films, whose values are indirect, those are 27 and 39%. By a split made afterwards, the seven non-magnetic ones, all bulk glasses of Zr or Pd, give 9 and 15%, but are too few to judge by. The electrons' part has the resistivity's error. In five non-magnetic glasses the vibrations' part was 0.4 to 0.8 of what the measured total leaves after the Wiedemann–Franz law. Only room temperature was compared.", "total_at_300_k_w_per_m_k": 4.46, "electrons_part_at_300_k_w_per_m_k": 4.03, "their_lorenz_number_v2_per_k2": 2.48e-08, "vibrations_part_at_300_k_w_per_m_k": 0.43, "total_by_temperature_w_per_m_k": {"100 K": 1.68, "150 K": 2.39, "200 K": 3.08, "250 K": 3.77, "300 K": 4.46, "400 K": 5.84, "500 K": 7.24, "600 K": 8.64}}, "thermopower": {"method": "The same Kubo–Greenwood sums, in r²SCAN without spin, by our plane-wave PAW DFT code.", "known_error": "It isn't converged in the mesh or the broadening, and halving or doubling that flipped its sign in about a third of 270 alloys. In three papers' nine glasses, eight of them based on Ca or Ga, its sign was right, and its root-mean-square error was 4 µV/K, against 6 for guessing zero. It didn't follow their changes with composition.", "at_300_k_microvolt_per_k": 1.7, "its_standard_error_over_the_cells": 1.0, "at_other_broadenings_microvolt_per_k": {"0.05 eV": -0.3, "0.2 eV": 2.2}}, "density_of_states": {"method": "Our sums over the same levels, in r²SCAN without spin, by our plane-wave PAW DFT code, each broadened by exp(−x²/s²) with s = 0.15 eV, and counting both spins.", "known_error": "It wasn't checked against measurements. A measured Sommerfeld coefficient is larger than the bare one, by the electrons' coupling to vibrations and spins.", "at_the_fermi_level_per_ev_and_atom": 0.9, "bare_sommerfeld_coefficient_mj_per_k2_and_mole_of_atoms": 2.1, "by_depth_below_the_fermi_level_per_ev_and_atom": {"0.5 eV": 1.04, "1 eV": 1.11, "1.5 eV": 1.12, "2 eV": 1.1, "2.5 eV": 1.05, "3 eV": 0.94, "3.5 eV": 0.78, "4 eV": 0.6, "4.5 eV": 0.51, "5 eV": 0.49, "5.5 eV": 0.25, "6 eV": 0.14, "6.5 eV": 0.1, "7 eV": 0.07, "7.5 eV": 0.04, "8 eV": 0.04}}, "thermodynamics": {"method": "Our harmonic sums over the modes of cells 1 and 2, in r²SCAN without spin, by our plane-wave PAW DFT code, at constant volume and with no part for electrons or spins.", "known_error": "They weren't checked against measurements. They leave out anharmonicity, expansion, the glass transition and the configurational entropy.", "heat_capacity_j_per_g_k": {"100 K": 0.126, "150 K": 0.146, "200 K": 0.155, "250 K": 0.159, "300 K": 0.161, "400 K": 0.164, "500 K": 0.165, "600 K": 0.165}, "vibrational_entropy_at_300_k_j_per_k_and_mole_of_atoms": 40.7, "zero_point_energy_mev_per_atom": 23.1}, "notes_on_the_results": {"caution": ["Some or all of this alloy's cells have partly unmixed, into domains about as wide as a cell. So the values can depend on the cell's size, and needn't be a uniform glass's."]}, "run_times": ["r²SCAN ground state and Kubo–Greenwood sums in our DFT code, 6 runs (100 atoms): 371 to 414 s each on 16 vCPUs (AMD EPYC).", "r²SCAN relaxation, perturbation theory and Allen–Feldman sums in our DFT code, 2 runs (100 atoms): 3,554 to 3,601 s each on 16 vCPUs (AMD EPYC)."]}